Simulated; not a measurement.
{"formula": "Ba2CaYTe4", "space_group": "P2/m", "property": "Bader charges", "method": {"name": "r²SCAN+rVV10, with Bader's analysis of the density", "program": "our DFT code", "known_error": "In our tests on over 100 crystals, our DFT code's and VASP's mean charges of an element differed by 0.01 e in the median, and by about 0.3 e at most, in perchlorates, where our DFT code's match a calculation with all the electrons."}, "notes": ["A Bader charge is not an oxidation state: in a salt it's usually smaller, and in an alloy it also counts how the atoms share the space.", "Our own script averages the atoms' charges, and gives any maximum of the density on a bond between two like atoms of a non-metal or metalloid to those atoms.", "Electrons between the atoms, as in an electride, count as an atom's unless the density has a maximum there.", "The values leave out spin–orbit coupling."], "structure": {"cell": {"a": 8.011, "b": 4.613, "c": 8.191, "beta": 108.94}, "sites": [["Ba", "1a", 0, 0, 0], ["Ba", "1e", 0.5, 0.5, 0], ["Ca", "1f", 0, 0.5, 0.5], ["Y", "1g", 0.5, 0, 0.5], ["Te", "2m", 0.2446, 0, 0.7194], ["Te", "2n", 0.2647, 0.5, 0.282]], "relaxed_in": "r²SCAN+rVV10", "starting_structure": "a calculated one from the Alexandria database"}, "values": {"mean_charges_e": {"Ba": 1.31, "Ca": 1.46, "Y": 1.79, "Te": -1.47}, "mean_basin_volumes_Å3": {"Ba": 29.1, "Ca": 15.0, "Y": 17.7, "Te": 48.8}}, "ground_state": {"method": "r²SCAN+rVV10", "program": "our DFT code", "energy_above_hull_meV_per_atom": 27, "magnetic_order": "none"}, "run_times": {"this_property": ["Our DFT code, r²SCAN+rVV10 single point with Bader charges (8 atoms, 324 k-points): 18 s on 16 vCPUs (AMD EPYC)."]}}